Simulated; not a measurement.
{"formula": "TlAlSiO4", "space_group": "Pnma", "property": "point defect", "of": {"defect": "Eu on Tl's site"}, "method": {"name": "r²SCAN supercell at one k-point, searched from several starting structures in PBEsol, corrected for its size, and set against HSE06's band edges", "program": "VASP 6.6.1, with our DFT code for the band edges and the permittivity, and pydefect 0.10.1 for the correction", "known_error": "Levels of a 4f shell weren't checked against measurement, but in r²SCAN Eu's lay 1.1 and 2.9 eV nearer the valence band, in two crystals, than an empirical model of spectra puts them; formation energies were 0.5 eV off for Schottky and Frenkel pairs, nearly all in halides, and a like calculation of neutral oxygen vacancies was 0.8 eV off."}, "notes": ["Charges from +2 to 0 were calculated, in a supercell of 56 atoms whose images lie 9.8 Å apart. There, at one mean-value k-point, away from Γ, VASP relaxed eleven defect structures with PBEsol, and then, with r²SCAN, the best at each charge that the defect held. A relaxation stops, often at its first step in the second functional, once it is predicted to gain under 4 meV more in the first or 8 meV in the second, and that gain is counted. One that runs out of steps may have up to 50 meV left. The size correction (after Kumagai and Oba) uses a static permittivity of 10 to 23 by axis.", "Where Eu has a partly filled d or f shell, its levels are less sure, since r²SCAN misplaces such a shell. Spin–orbit coupling is left out, though it is strong in the f shell of Eu.", "The remaining notes are on the crystal's structure and ground state.", "The gap in r²SCAN is typically 20 to 30% too narrow, by our tests.", "With spin–orbit coupling a gap in r²SCAN is usually too narrow, so it needn't be nearer the real one than the gap without."], "caution": "Some of these results are doubtful; see the notes after them.", "values": {"host_band_gap_eV": 4.82, "stable_charges": [2, 1, 0], "further_charges_may_be_stable": true, "transition_levels": [{"charges": "+2/+1", "above_valence_band_eV": 1.54, "below_conduction_band_eV": 3.29}, {"charges": "+1/0", "above_valence_band_eV": null, "below_conduction_band_eV": null}], "formation_energy_with_fermi_level_at_valence_band_top_eV": {"+2": -4.19, "+1": -2.65, "0": null}, "formation_energy_with_fermi_level_in_mid_gap_eV": -0.24, "growth_for_these_energies": {"favours_the_defect": "most", "chemical_potentials_from_elements_at_0_K_eV": {"Eu": -4.01, "Tl": 0.0}, "in_equilibrium_with": ["elemental Tl", "solid EuAl₂Si₂O₈ (structure by analogy)"]}, "unpaired_electrons": {"+2": 6, "+1": 7}, "capture_of_a_carrier": {"charge_before": 2, "captures": "electron", "zero_phonon_line_eV": 3.29, "relaxation_energy_eV": 0.78, "mean_phonon_energy_meV": 60, "huang_rhys_factor": 13.0, "classical_barrier_to_nonradiative_capture_eV": 2.01, "emission_peak_if_radiative_eV": 2.5, "emission_width_at_300_K_eV": 0.56}}, "structure": {"cell": {"a": 8.198, "b": 5.408, "c": 9.51}, "sites": [["Tl", "4c", 0.009, 0.25, 0.1834], ["Al", "4c", 0.3079, 0.25, 0.9124], ["Si", "4c", 0.2087, 0.25, 0.5731], ["O", "4c", 0.0148, 0.25, 0.562], ["O", "4c", 0.269, 0.25, 0.734], ["O", "8d", 0.2146, 0.5075, 0.9932]], "relaxed_in": "r²SCAN", "starting_structure": "a measured one from the Crystallography Open Database"}, "ground_state": {"method": "r²SCAN", "program": "our DFT code", "energy_above_hull_meV_per_atom": 0, "magnetic_order": "none"}, "notes_on_the_results": {"notes": ["Aligned by the mean electrostatic potential, HSE06's valence-band top lies 0.66 eV below r²SCAN's, and its conduction-band bottom 0.21 eV above r²SCAN's, whose gap is 3.95 eV with the supercell's settings. These values leave out spin–orbit coupling, which narrows the ground state's gap by 0.22 eV. Unless it is said below, a deep level stays put while those edges move, so its depth changes by that edge's shift.", "The level (+1/0) isn't given: a further electron may well be held like the one before it, but this method can't show how deeply. It isn't known whether the defect can turn negative.", "At a charge of +2, with six unpaired electrons and 95% of the atoms' spin on one Eu, it has 6 O at 2.40 to 2.70 Å, where Tl had 6 O at 2.81 to 3.30 Å, and lies 0.6 Å off the site. At a charge of +1, with seven unpaired electrons and 99% of the atoms' spin on one Eu, it has 6 O at 2.55 to 2.80 Å, where Tl had 6 O at 2.81 to 3.30 Å, and lies 0.5 Å off the site.", "At a charge of +2 the defect can capture an electron from the conduction-band bottom, which frees 3.29 eV. The atoms then move, by 3.7 amu^½ Å in mass-weighted distance, and give 0.78 eV to phonons, so the emission peaks at 2.50 eV. Of that relaxation, 0.47 eV is the correction for the cell's size, mostly for the ions' polarisation beyond it. The motion and its forces are only those within the cell. By the forces that set off that motion, the phonons' mean energy is 60 meV, and so the Huang–Rhys factor is 13. That makes the band 0.51 eV wide at half its height in the cold, and 0.56 eV at 300 K. The two states' parabolas cross 2.0 eV up, which is the classical barrier to capture without light. Any error in HSE06's gap passes into these energies. Stiff modes rule the phonons' mean energy, so the Huang–Rhys factor is a lower bound. This isn't the light of a transition within Eu's own d or f shells, which wasn't calculated. In our tests in GaN, this method's emission peaks were 0.15 to 0.9 eV too low.", "These further numbers aren't settled. By r²SCAN's own states, at +2, +1 and 0, (+1/0) lies 0.28 eV inside the conduction band. A carrier in a wide orbital is counted from its band edge there, and moves with it from r²SCAN to HSE06. The energy of so spread an electron depends on the cell. At its one k-point, the perfect crystal's lowest empty level lies 0.51 eV above the conduction-band bottom.", "These numbers aren't settled, and are only for information. With the Fermi level at the valence-band top, the formation energy came out at 2.13 eV or less at a charge of 0. A bound isn't a run's energy, but that of the next charge with a weakly bound carrier added.", "O₂ is taken as no richer than at 1000 K and 1 bar, and all else is at 0 K. With the Fermi level less than 2.65 eV above the valence-band top its energy is below zero, so it would form until it had pushed the Fermi level back.", "Each charge's spin was set by Hund's rule. Only the nearest neighbours are listed, so longer bonds may be left out. In such a compound of Tl, HSE06's gap may be too wide as well as too narrow, and the levels' depths err with it. The edges' error also passes into the formation energies of charged states, and of those with a shallow or localised carrier.", "The remaining notes are on the crystal's structure and ground state.", "The crystal's relaxation began in space group P2_1/c with 28 atoms in the primitive cell, and ended within 0.03 Å of the higher symmetry of space group Pnma.", "Learned potentials relaxed some other structures of this formula and put them higher, and DFT didn't calculate them, so one may still be lower."]}, "run_times": {"this_property": ["Our DFT code, r²SCAN single point (28 atoms, 24 k-points): 19 s on 4 vCPUs (Intel Xeon).", "Our DFT code, r²SCAN single point (28 atoms, 90 k-points): 19 s on 16 vCPUs (Intel Xeon).", "Our DFT code, HSE06 single point (28 atoms, 18 k-points): 2.0 min on 16 vCPUs (Intel Xeon).", "Our DFT code, r²SCAN single point with band energies (28 atoms, 54 k-points, bands at 4 k-points): 13 s on 16 vCPUs (Intel Xeon).", "Our DFT code, r²SCAN DFPT Γ-point phonons, permittivity and Born charges with their ground state (28 atoms, 24 k-points, further k-points of its own for the field's response): 62 s on 16 vCPUs (AMD EPYC).", "pydefect, finite-size charge corrections, 10 runs: 2 to 6 s each on 4 vCPUs, summing to 32 s.", "Its runs, timed or not, include those on the perfect crystal, and any on an element, but not those behind its hull of competing phases."]}}